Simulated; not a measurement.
{"material": "amorphous Si₄O₅N₂", "defect": "Bi in place of Si", "method": "These results are calculated by density functional theory, in the hybrid HSE06 unless a key names another functional. The film is modelled by 6 periodic cells, with no surface, which were chosen from 32 for a low energy, a wide gap and few dangling bonds. First learned NEP potentials quenched them from the melt at about 4 K/ps and a chosen density, with springs against gas molecules, and the learned PET-MAD-S 1.6 annealed those. r²SCAN then aged each by keeping whichever of over 100 local disturbances lowered it, and r²SCAN+rVV10 relaxed it to zero stress. Plain r²SCAN then relaxed its atoms once more. Each site is a random Si atom of a cell. The film only relaxes about the defect, and isn't melted or annealed with it, so an impurity that was there during growth may be bonded otherwise. Our plane-wave PAW DFT code relaxed each charge at fixed volume and spin, first in r²SCAN (500 eV) from distorted starts and from the neighbouring charges' structures, and then in HSE06 (450 eV) from the best of those, at the k-point (¼, ¼, ¼), with Γ too for the band edges. Spin–orbit coupling and zero-point motion are left out. Charged cells have Kumagai and Oba's correction, and vertical levels that of Gake et al., both in our own code, with the film's dielectric constants from perturbation theory in r²SCAN, at Γ in one to three of its cells.", "known_error": "In our tests, mostly on vacancies, H and main-group guests in oxides and nitrides, a site's thermodynamic level in HSE06 moved by 0.05 eV in VASP at the same structures (root mean square), by 0.2 in a cell four times as large, and by 0.2 with 60% more starts, which moved a mean of six sites by 0.1. Most hardly moved, and a few by 1 eV or more. Those starts moved HSE06's vertical levels by 0.4 eV, and formation energies in both HSE06 and r²SCAN by 0.2, apart from two sites in Si₃N₄. Where we compared them, HSE06's gaps of such cells lay from about 1.5 eV under measured ones (SiO₂ and AlN) to about 1 over (Nb₂O₅), so whether a level near an edge is in a real film's gap isn't settled.", "check_against_measurements": "We found no measured level of an identified defect in an amorphous nitride. In HSE06, eleven vertical levels in amorphous oxides were 0.9 eV from measured absorption, photoemission and detrapping energies (root mean square), which misses our bar of 0.6, though an absorption also has the attraction that these leave out. The error in a change was 1.2 eV, against 2.1 for predicting none. HSE06's thermodynamic levels in two silicate glasses failed against redox potentials in melts: under 80% of pairs were in order, and changes were worse than predicting none. A melt compensates each charge and these cells don't, and the errors follow the defect's charge, by about 1 eV for each unit.", "warnings": ["Some of these results are doubtful; see the notes after them."], "definitions": "A level is the Fermi level at which two relaxed charges are equal in energy, whatever barrier lies between them. A vertical level keeps the atoms of its first charge, and has no attraction between electron and hole. Each method's edges are its own highest filled and lowest empty levels of the same cell with nothing added. They can be tail states, and they and the film's own traps can lie on the miscoordinated atoms that a fast quench leaves. U is the level at which a charge gains an electron less that at which it loses one. It is given only at sites where every carrier is on or beside the defect, and the spin on the Bi changes in both steps with no bond between anions made or broken, so its mean needn't be the difference of the mean levels. A carrier counts as spread if under about half of it lies in a sphere of 15 atoms' volume. So small a cell can't hold a shallow, hydrogen-like state. A state with no unpaired electron is spin-restricted. Each method has its own state of each charge, which is the lowest that it found, except that one with a spread carrier has to be 0.7 eV lower to count, and one with a carrier trapped elsewhere 0.5 eV. Charges that weren't tried can be lower, as the film itself can trap further carriers. A bond is any contact within 0.45 Å of the covalent radii's sum that no third atom bridges at over 80°. Formation energies have the Fermi level at the method's own valence edge, and exchange atoms with rhombohedral Bi and Si. They leave out what the glass itself gained, where undoing the defect shows a gain. If the Bi held all the change, its formal valence would be the charge plus 4. An atom's spin or share is that in its Voronoi cell.", "charges_tried": ["+1", "0", "−1", "−2"], "site": "3 of 6", "place_angstrom": [10.22, 0.91, 2.2], "bonds_of_the_Si_that_was_there_in_r2scan": "N at 1.68, N at 1.70, N at 1.75, O at 1.78 Å", "the_host_cells_atoms_by_number_of_bonds_in_r2scan": {"N": {"2": 1, "3": 19}, "O": {"2": 49, "3": 1}, "Si": {"4": 40}}, "structure_before_relaxing_made_from_the_r2scan_host": {"lattice_angstrom": [[11.6, 0.267, -0.137], [0.267, 11.379, 0.111], [-0.137, 0.111, 11.269]], "positions_angstrom": {"N1": [10.66, 8.31, 9.76], "N2": [6.32, 10.65, 8.86], "N3": [9.03, 11.58, 1.66], "N4": [0.38, 2.73, 5.43], "N5": [5.75, 4.04, 0.46], "N6": [9.39, 2.13, 3.01], "N7": [0.46, 5.58, 5.05], "N8": [8.71, 9.1, 3.46], "N9": [8.63, 5.84, 7.69], "N10": [0.14, 0.65, 1.58], "N11": [6.67, 2.21, 2.33], "N12": [10.75, 4.31, 6.97], "N13": [6.75, 9.85, 6.01], "N14": [4.08, 11.04, 10.7], "N15": [3.14, 1.03, 8.37], "N16": [11.04, 7.17, 7.24], "N17": [11.23, 8.55, 4.75], "N18": [7.51, 11.49, 4.0], "N19": [1.23, 5.93, 2.29], "N20": [3.11, 2.29, 5.88], "O21": [8.53, 3.52, 9.01], "O22": [10.58, 6.41, 0.52], "O23": [11.06, 1.41, 7.45], "O24": [10.73, 4.4, 2.2], "O25": [3.9, 9.74, 8.29], "O26": [10.17, 6.84, 2.97], "O27": [8.75, 8.47, 7.62], "O28": [2.94, 11.08, 1.73], "O29": [3.9, 3.63, 8.17], "O30": [2.16, 3.85, 3.79], "O31": [10.66, 10.77, 3.22], "O32": [3.96, 5.94, 7.03], "O33": [4.07, 2.56, 1.99], "O34": [8.33, 3.08, 0.31], "O35": [1.47, 10.13, 3.6], "O36": [3.3, 7.2, 0.8], "O37": [1.34, 1.04, 10.48], "O38": [1.55, 10.59, 7.69], "O39": [4.62, 1.1, 4.02], "O40": [4.81, 9.13, 1.45], "O41": [5.85, 6.69, 0.59], "O42": [3.05, 4.59, 0.67], "O43": [1.83, 1.27, 3.64], "O44": [1.87, 7.54, 6.35], "O45": [5.56, 0.97, 6.52], "O46": [10.76, 10.06, 7.71], "O47": [6.25, 8.66, 4.02], "O48": [3.63, 11.07, 6.06], "O49": [3.56, 2.44, 10.71], "O50": [9.65, 4.41, 4.5], "O51": [1.16, 6.38, 10.83], "O52": [8.02, 4.45, 2.36], "O53": [11.61, 11.2, 5.51], "O54": [8.81, 10.16, 10.03], "O55": [7.75, 1.23, 9.98], "O56": [11.31, 10.87, 10.62], "O57": [6.25, 4.62, 7.84], "O58": [5.22, 0.18, 1.65], "O59": [1.4, 2.96, 7.97], "O60": [4.95, 8.57, 10.26], "O61": [7.26, 5.57, 10.06], "O62": [10.77, 5.58, 9.39], "O63": [6.6, 7.23, 6.44], "O64": [3.04, 6.22, 4.48], "O65": [4.67, 5.67, 9.63], "O66": [4.3, 8.2, 5.75], "O67": [10.1, 9.19, 1.02], "O68": [8.22, 11.56, 7.68], "O69": [10.29, 2.01, 10.48], "O70": [8.93, 7.15, 5.3], "Si71": [2.94, 1.07, 10.08], "Si72": [4.12, 3.39, 0.61], "Si73": [5.16, 1.51, 2.57], "Si74": [3.32, 6.95, 5.93], "Si75": [3.11, 10.95, 7.59], "Si76": [11.1, 5.98, 1.97], "Si77": [7.33, 9.91, 4.32], "Si78": [1.48, 0.11, 2.59], "Si79": [4.7, 5.01, 8.13], "Si80": [7.89, 1.13, 2.8], "Si81": [7.65, 4.85, 8.64], "Si82": [8.73, 2.47, 10.25], "Si83": [4.25, 1.02, 5.56], "Si84": [11.66, 11.25, 7.12], "Si85": [5.82, 5.58, 10.8], "Si86": [10.34, 5.67, 7.84], "Si87": [4.74, 7.85, 0.46], "Si88": [5.88, 8.44, 5.6], "Si89": [10.32, 8.54, 8.07], "Si90": [9.41, 10.02, 2.23], "Si91": [8.19, 7.19, 6.76], "Si92": [10.2, 9.68, 10.7], "Si93": [9.71, 7.88, 4.1], "Si94": [9.41, 3.85, 3.0], "Si95": [1.88, 2.52, 4.67], "Si96": [2.24, 5.98, 0.85], "Si97": [0.07, 2.6, 7.14], "Si98": [2.92, 2.53, 7.57], "Si99": [11.06, 4.46, 5.28], "Si100": [11.49, 0.99, 10.96], "Si101": [11.18, 6.78, 10.39], "Si102": [7.14, 3.5, 1.34], "Si103": [1.76, 5.41, 3.88], "Si104": [6.72, 11.09, 7.17], "Si105": [0.36, 7.08, 5.94], "Si106": [4.88, 10.02, 9.55], "Si107": [7.88, 11.23, 9.26], "Si108": [11.73, 10.12, 4.33], "Si109": [4.36, 10.63, 1.11], "Bi110": [10.22, 0.91, 2.2]}}, "gap_in_hse06_ev": 5.06, "gap_in_r2scan_ev": 4.09, "levels": [{"charges": "+1/0", "above_valence_edge_in_hse06_ev": 0.82, "below_conduction_edge_in_hse06_ev": 4.24, "above_valence_edge_in_r2scan_ev": -0.04, "notes_on_hse06": ["Here a carrier lies mainly on the film's atoms beyond the defect's first neighbours at charge 0, in a trap that the film has anyway or that the defect made."]}, {"charges": "0/−1", "above_valence_edge_in_hse06_ev": 1.54, "below_conduction_edge_in_hse06_ev": 3.52, "above_valence_edge_in_r2scan_ev": 0.97, "notes_on_hse06": ["Here a carrier lies mainly on the film's atoms beyond the defect's first neighbours at charge 0, in a trap that the film has anyway or that the defect made."]}, {"charges": "−1/−2", "above_valence_edge_in_hse06_ev": 4.05, "below_conduction_edge_in_hse06_ev": 1.02, "above_valence_edge_in_r2scan_ev": 3.33}], "vertical_levels": [{"from_charge": "+1", "to_charge": "0", "above_valence_edge_in_hse06_ev": 3.92, "below_conduction_edge_in_hse06_ev": 1.14}, {"from_charge": "−1", "to_charge": "−2", "above_valence_edge_in_hse06_ev": 5.69, "below_conduction_edge_in_hse06_ev": -0.62, "notes_on_hse06": ["Here it lies within the conduction band."]}, {"from_charge": "−2", "to_charge": "−1", "above_valence_edge_in_hse06_ev": 2.96, "below_conduction_edge_in_hse06_ev": 2.1}], "states_in_hse06": [{"charge": "+1", "unpaired_electrons": 0, "lowest_of_the_charges_tried_at_fermi_levels": "below 0.82 eV", "formation_energy_in_r2scan_ev": 5.05, "correction_included_in_hse06_ev": 0.49, "bonds_of_the_added_Bi": "N at 2.09, N at 2.22, O at 2.58, N at 2.62 Å", "new_bonds_between_anions": ["N3–N18 at 1.58 Å"], "other_minima": [{"uncorrected_energy_over_this_in_hse06_ev": 0.82, "unpaired_electrons": 2, "carriers": "some trapped elsewhere in the film"}], "unpaired_electrons_tried_in_either_method": [0, 2], "starts": {"HSE06": 2, "r²SCAN": 20}, "largest_force_ev_per_angstrom": 0.039, "relaxed_positions_of_atoms_that_moved_over_0.15_angstrom": {"N3": [8.85, 11.41, 2.58], "N6": [9.03, 2.56, 3.13], "N8": [8.86, 9.08, 3.74], "N10": [0.32, 0.65, 1.7], "N11": [6.5, 2.39, 2.38], "N13": [6.74, 9.99, 5.95], "N17": [11.4, 8.38, 4.91], "N18": [7.8, 11.4, 3.75], "O23": [11.0, 1.34, 7.22], "O24": [10.59, 4.53, 2.21], "O28": [3.09, 10.97, 1.85], "O31": [11.1, 9.94, 2.81], "O32": [4.15, 5.83, 6.87], "O33": [3.9, 2.55, 1.91], "O35": [1.67, 10.18, 3.85], "O37": [1.24, 0.89, 10.46], "O38": [1.56, 10.63, 7.23], "O40": [4.98, 9.14, 1.4], "O44": [2.0, 7.38, 6.54], "O45": [5.63, 1.13, 6.45], "O48": [3.82, 11.08, 6.06], "O49": [3.39, 2.44, 10.66], "O50": [9.6, 4.65, 4.52], "O52": [7.82, 4.74, 2.27], "O53": [11.27, 10.95, 5.35], "O54": [8.76, 10.15, 9.84], "O56": [11.15, 10.81, 10.88], "O57": [6.3, 4.48, 7.87], "O67": [9.53, 9.22, 0.92], "O69": [10.24, 1.96, 10.68], "O70": [9.02, 7.04, 5.41], "Si72": [3.99, 3.4, 0.53], "Si73": [5.03, 1.57, 2.48], "Si78": [1.62, 0.04, 2.65], "Si80": [7.79, 1.5, 2.88], "Si84": [11.6, 11.17, 6.93], "Si90": [9.54, 9.85, 2.39], "Si92": [10.02, 9.66, 10.72], "Si93": [9.84, 7.82, 4.29], "Si94": [9.19, 4.22, 3.0], "Si100": [11.44, 0.92, 11.16], "Si102": [7.01, 3.63, 1.32], "Si105": [0.49, 6.96, 6.11], "Si108": [11.86, 9.85, 4.24], "Bi110": [10.69, 1.32, 3.37]}}, {"charge": "0", "unpaired_electrons": 1, "carriers": "some trapped elsewhere in the film", "lowest_of_the_charges_tried_at_fermi_levels": "above 0.82 eV and below 1.54 eV", "formation_energy_in_r2scan_ev": 5.01, "bonds_of_the_added_Bi": "N at 2.11, N at 2.23, N at 2.26 Å", "atoms_with_most_spin": [{"atom": "N18", "spin": 0.76, "from_the_added_atom_angstrom": 3.7, "bonds": "Si at 1.68, Si at 1.69 Å"}, {"atom": "N3", "spin": 0.17, "from_the_added_atom_angstrom": 2.3, "bonds": "Si at 1.68, Si at 1.71, Bi at 2.26 Å"}], "other_minima": [{"uncorrected_energy_over_this_in_hse06_ev": 0.31, "unpaired_electrons": 1}, {"uncorrected_energy_over_this_in_hse06_ev": 1.54, "unpaired_electrons": 1}], "unpaired_electrons_tried_in_either_method": [1], "starts": {"HSE06": 3, "r²SCAN": 26}, "largest_force_ev_per_angstrom": 0.038, "relaxed_positions_of_atoms_that_moved_over_0.15_angstrom": {"N3": [9.24, 11.68, 2.2], "N6": [8.96, 2.56, 3.31], "N8": [8.86, 9.27, 3.7], "N10": [0.42, 0.7, 1.6], "N17": [11.4, 8.45, 4.9], "O23": [11.04, 1.36, 7.25], "O24": [10.54, 4.55, 2.28], "O26": [10.19, 7.01, 3.01], "O28": [3.11, 10.92, 1.86], "O31": [11.14, 9.96, 2.8], "O32": [4.12, 5.82, 6.88], "O35": [1.69, 10.24, 3.86], "O37": [1.25, 0.87, 10.36], "O38": [1.56, 10.62, 7.25], "O40": [4.97, 9.1, 1.37], "O43": [1.98, 1.32, 3.65], "O44": [1.98, 7.4, 6.53], "O45": [5.61, 1.1, 6.46], "O48": [3.8, 11.08, 6.02], "O49": [3.41, 2.42, 10.65], "O50": [9.59, 4.72, 4.58], "O52": [7.79, 4.71, 2.31], "O53": [11.29, 11.02, 5.34], "O54": [8.78, 10.18, 9.86], "O56": [11.17, 10.81, 10.85], "O67": [9.56, 9.22, 0.93], "Si78": [1.65, 0.08, 2.63], "Si80": [7.87, 1.34, 2.86], "Si84": [11.61, 11.19, 6.92], "Si90": [9.58, 10.03, 2.33], "Si92": [10.03, 9.68, 10.74], "Si93": [9.82, 7.96, 4.24], "Si94": [9.14, 4.2, 3.1], "Si100": [11.48, 0.93, 11.1], "Si105": [0.47, 7.01, 6.08], "Si108": [11.88, 9.92, 4.24], "Bi110": [10.66, 1.33, 3.19]}}, {"charge": "−1", "unpaired_electrons": 0, "carriers": "on or beside the defect", "lowest_of_the_charges_tried_at_fermi_levels": "above 1.54 eV and below 4.05 eV", "formation_energy_in_r2scan_ev": 5.97, "correction_included_in_hse06_ev": 0.13, "bonds_of_the_added_Bi": "N at 2.10, N at 2.20, N at 2.24 Å", "unpaired_electrons_tried_in_either_method": [0, 2], "starts": {"HSE06": 1, "r²SCAN": 38}, "largest_force_ev_per_angstrom": 0.019, "relaxed_positions_of_atoms_that_moved_over_0.15_angstrom": {"N3": [9.31, 11.72, 2.15], "N6": [8.93, 2.54, 3.37], "N8": [8.86, 9.33, 3.71], "N10": [0.44, 0.72, 1.57], "N17": [11.4, 8.47, 4.91], "N18": [7.28, 11.6, 3.99], "O23": [11.03, 1.37, 7.25], "O24": [10.52, 4.55, 2.31], "O26": [10.2, 7.03, 3.01], "O28": [3.09, 10.9, 1.86], "O31": [11.15, 9.95, 2.79], "O32": [4.11, 5.83, 6.87], "O35": [1.69, 10.26, 3.86], "O37": [1.25, 0.87, 10.34], "O38": [1.56, 10.63, 7.26], "O39": [4.56, 1.25, 3.97], "O40": [4.93, 9.07, 1.37], "O44": [1.98, 7.41, 6.52], "O48": [3.8, 11.08, 6.02], "O49": [3.41, 2.42, 10.64], "O50": [9.58, 4.73, 4.6], "O52": [7.79, 4.7, 2.31], "O53": [11.28, 11.04, 5.34], "O54": [8.78, 10.19, 9.86], "O56": [11.18, 10.82, 10.83], "O67": [9.55, 9.23, 0.94], "O68": [8.15, 11.71, 7.7], "Si78": [1.64, 0.1, 2.62], "Si80": [7.85, 1.25, 2.91], "Si84": [11.6, 11.2, 6.92], "Si90": [9.58, 10.08, 2.33], "Si92": [10.02, 9.69, 10.74], "Si93": [9.81, 8.01, 4.23], "Si94": [9.12, 4.16, 3.13], "Si105": [0.47, 7.02, 6.08], "Si108": [11.87, 9.95, 4.23], "Bi110": [10.65, 1.35, 3.15]}}, {"charge": "−2", "unpaired_electrons": 1, "carriers": "on or beside the defect", "lowest_of_the_charges_tried_at_fermi_levels": "above 4.05 eV", "formation_energy_in_r2scan_ev": 9.3, "correction_included_in_hse06_ev": 0.94, "bonds_of_the_added_Bi": "N at 2.23, N at 2.31, N at 2.31 Å", "atoms_with_most_spin": [{"atom": "Bi110", "spin": 0.6}], "unpaired_electrons_tried_in_either_method": [1], "starts": {"HSE06": 1, "r²SCAN": 25}, "largest_force_ev_per_angstrom": 0.015, "relaxed_positions_of_atoms_that_moved_over_0.15_angstrom": {"N2": [6.19, 10.73, 8.83], "N3": [9.39, 11.87, 2.15], "N6": [8.91, 2.57, 3.7], "N8": [8.86, 9.48, 3.72], "N10": [0.63, 0.33, 1.41], "N17": [11.37, 8.58, 4.99], "N18": [7.12, 11.62, 3.73], "O23": [11.0, 1.41, 7.31], "O24": [10.43, 4.66, 2.47], "O25": [3.73, 9.72, 8.3], "O26": [10.21, 7.18, 3.04], "O28": [3.32, 10.84, 2.12], "O31": [11.17, 9.94, 2.83], "O32": [4.11, 5.85, 6.89], "O33": [4.22, 2.31, 1.92], "O35": [1.72, 10.24, 3.95], "O37": [1.24, 0.9, 10.19], "O38": [1.52, 10.69, 7.28], "O40": [4.94, 9.01, 1.35], "O42": [3.03, 4.48, 0.78], "O44": [1.98, 7.44, 6.52], "O48": [3.79, 11.02, 6.05], "O50": [9.54, 4.85, 4.73], "O52": [7.78, 4.69, 2.37], "O53": [11.26, 11.18, 5.34], "O54": [8.69, 10.14, 9.87], "O56": [11.14, 10.81, 10.62], "O58": [5.45, 0.08, 1.44], "O67": [9.59, 9.35, 0.96], "O68": [8.1, 11.7, 7.72], "O70": [8.96, 7.34, 5.36], "Si73": [5.43, 1.25, 2.6], "Si76": [11.01, 6.14, 2.11], "Si77": [7.31, 10.07, 4.28], "Si78": [1.7, 0.0, 2.65], "Si80": [7.97, 1.34, 2.99], "Si84": [11.56, 11.26, 6.93], "Si90": [9.64, 10.23, 2.35], "Si92": [9.99, 9.7, 10.73], "Si93": [9.81, 8.15, 4.26], "Si94": [9.04, 4.17, 3.31], "Si100": [11.54, 0.84, 10.99], "Si105": [0.45, 7.08, 6.08], "Si109": [4.5, 10.55, 1.11], "Bi110": [10.81, 1.84, 2.6]}}], "notes_on_the_results": {"warnings": ["HSE06 often shares a hole between two O in silica, as at five of our six sites of Al there, where spin resonance finds it on one."]}}